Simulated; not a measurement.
{"series": "Zr on Sb's site in different crystals", "what_changes": "the host, in order of its band gap", "about": "These values are gathered from the members' own records, and the series may have further members that aren't given here. A pair of members is compared in the methods that have both. The methods disagree on it if two put it in opposite orders, each by more than any stated margin, and it's otherwise too close to tell if one is within that margin. Signs are counted likewise. A percentage is null where the mean size is within the margin. Agreement between methods doesn't show that they're right.", "quantities": [{"quantity": "the donor level, at which it stops being positive, in eV below the conduction-band bottom", "methods_and_checks": ["Each member is one guest atom in a supercell at one k-point, corrected for the cell's size, and usually by a larger cell in r²SCAN, which in narrow gaps has four. With VASP its structures were searched for in PBEsol and relaxed in r²SCAN, with rVV10 where that is named. The hybrids HSE06 and DD-RSH-CAM, in our DFT code, start mainly from those and from each other's, and r²SCAN's levels are set against HSE06's band edges, so the three aren't independent. Spin–orbit coupling is left out. Where an element has several sites, members may be on different ones. A value that isn't settled is left out, and the members' own records have further doubts. On 104 measured levels r²SCAN was 14% of the gap off on average, which passed our mark. It missed on 3d metals on a site and in Ge. On 105 measured levels HSE06 was 13% of the gap off on average, which passed our mark. It missed on 3d metals on a site, on interstitials and in Ge. On 98 measured levels DD-RSH-CAM was 16% of the gap off on average, which passed our mark. It missed on 3d metals on a site, on interstitials, in Ge, on single acceptors, on interstitial hydrogen and on 3d metals. The tests of the method as it's run here weren't blind: the calculation, and our rules for which values count, were refined after results on those cases had been seen, though nothing was fitted to them. In earlier blind tests against measurement, all three passed our mark on hydrogen and missed it on single donors, and r²SCAN passed it on 3d metals and missed it on single acceptors. A level in the gap is never negative, so the tally of signs says nothing here."], "members": [{"member": "Sb2Te3 (R-3m)", "note": "A hydrogen-like model gives it in each method.", "r²SCAN+rVV10": 0.0, "HSE06": 0.0, "DD-RSH-CAM": 0.0}, {"member": "BiSbTe3 (P2/m)", "note": "A hydrogen-like model gives it in each method.", "r²SCAN+rVV10": 0.0, "HSE06": 0.0, "DD-RSH-CAM": 0.0}, {"member": "Sb2Se3 (Pnma)", "note": "It is (+1/−1) in each method.", "r²SCAN+rVV10": 0.3, "HSE06": 0.29, "DD-RSH-CAM": 0.26}, {"member": "Sb2S3 (Pnma)", "note": "It is (+1/−1) in each method.", "r²SCAN+rVV10": 0.43, "HSE06": 0.41, "DD-RSH-CAM": 0.4}], "agreement": {"margin": 0.05, "all methods": {"on_each_member's_sign": {"agree": 2, "disagree": 0, "too_close_to_tell": 2}, "on_each_pair's_order": {"agree": 5, "disagree": 0, "too_close_to_tell": 1}}, "HSE06 against r²SCAN+rVV10": {"on_each_member's_sign": {"agree": 2, "disagree": 0, "too_close_to_tell": 2}, "on_each_pair's_order": {"agree": 5, "disagree": 0, "too_close_to_tell": 1}, "mean_difference": -0.0075, "mean_absolute_difference_as_percent_of_the_mean_size": 4.1, "mean_absolute_difference_in_changes_between_members_as_percent_of_their_mean_size": 4.4}, "DD-RSH-CAM against r²SCAN+rVV10": {"on_each_member's_sign": {"agree": 2, "disagree": 0, "too_close_to_tell": 2}, "on_each_pair's_order": {"agree": 5, "disagree": 0, "too_close_to_tell": 1}, "mean_difference": -0.0175, "mean_absolute_difference_as_percent_of_the_mean_size": 9.6, "mean_absolute_difference_in_changes_between_members_as_percent_of_their_mean_size": 9.4}}}, {"quantity": "the acceptor level, at which it turns negative, in eV above the valence-band top", "methods_and_checks": ["Each member is one guest atom in a supercell at one k-point, corrected for the cell's size, and usually by a larger cell in r²SCAN, which in narrow gaps has four. With VASP its structures were searched for in PBEsol and relaxed in r²SCAN, with rVV10 where that is named. The hybrids HSE06 and DD-RSH-CAM, in our DFT code, start mainly from those and from each other's, and r²SCAN's levels are set against HSE06's band edges, so the three aren't independent. Spin–orbit coupling is left out. Where an element has several sites, members may be on different ones. A value that isn't settled is left out, and the members' own records have further doubts. On 104 measured levels r²SCAN was 14% of the gap off on average, which passed our mark. It missed on 3d metals on a site and in Ge. On 105 measured levels HSE06 was 13% of the gap off on average, which passed our mark. It missed on 3d metals on a site, on interstitials and in Ge. On 98 measured levels DD-RSH-CAM was 16% of the gap off on average, which passed our mark. It missed on 3d metals on a site, on interstitials, in Ge, on single acceptors, on interstitial hydrogen and on 3d metals. The tests of the method as it's run here weren't blind: the calculation, and our rules for which values count, were refined after results on those cases had been seen, though nothing was fitted to them. In earlier blind tests against measurement, all three passed our mark on hydrogen and missed it on single donors, and r²SCAN passed it on 3d metals and missed it on single acceptors. A level in the gap is never negative, so the tally of signs says nothing here."], "members": [{"member": "Sb2Te3 (R-3m)", "note": "None is counted, though there may be one, in each method."}, {"member": "BiSbTe3 (P2/m)", "note": "None is counted, though there may be one, in each method."}, {"member": "Sb2Se3 (Pnma)", "note": "It is (+1/−1) in each method.", "r²SCAN+rVV10": 1.11, "HSE06": 1.16, "DD-RSH-CAM": 1.11}, {"member": "Sb2S3 (Pnma)", "note": "It is (+1/−1) in each method.", "r²SCAN+rVV10": 1.4, "HSE06": 1.42, "DD-RSH-CAM": 1.41}], "agreement": {"margin": 0.05, "all methods": {"on_each_member's_sign": {"agree": 2, "disagree": 0}, "on_each_pair's_order": {"agree": 1, "disagree": 0}}, "HSE06 against r²SCAN+rVV10": {"on_each_member's_sign": {"agree": 2, "disagree": 0}, "on_each_pair's_order": {"agree": 1, "disagree": 0}, "mean_difference": 0.035, "mean_absolute_difference_as_percent_of_the_mean_size": 2.8, "mean_absolute_difference_in_changes_between_members_as_percent_of_their_mean_size": 10.3}, "DD-RSH-CAM against r²SCAN+rVV10": {"on_each_member's_sign": {"agree": 2, "disagree": 0}, "on_each_pair's_order": {"agree": 1, "disagree": 0}, "mean_difference": 0.005, "mean_absolute_difference_as_percent_of_the_mean_size": 0.4, "mean_absolute_difference_in_changes_between_members_as_percent_of_their_mean_size": 3.4}}}, {"quantity": "formation energy from the elements at 0 K, with the Fermi level in mid-gap, in eV", "methods_and_checks": ["The guest comes from its element at 0 K, and any atom that it replaces returns to its own, so no compound limits their chemical potentials. The Fermi level is in the middle of HSE06's gap, and each method has its own lowest charge there. The elements have r²SCAN's structures and magnetic orders in each method, but for weak moments and moves worth under 0.05 eV, and any change that r²SCAN found in a larger supercell is added in each. Unless it's noted otherwise, the r²SCAN and rev-vdW-DF2 values are VASP's, shifted by our DFT code's difference from it on single points in r²SCAN. The HSE06 value comes from the same code and supercells as its levels, with no dispersion forces. The rev-vdW-DF2 value comes from single points in VASP on r²SCAN's structures and spins, at each charge within 0.5 eV of the lowest in r²SCAN. HSE06's and rev-vdW-DF2's formation energies haven't been checked against measurements."], "members": [{"member": "Sb2Te3 (R-3m)", "note": "HSE06's value rests on elemental Zr, and a hybrid is poorly suited to a metal with partly filled d bands.", "r²SCAN+rVV10": -2.23, "HSE06": -2.34, "rev-vdW-DF2": -1.76}, {"member": "BiSbTe3 (P2/m)", "note": "HSE06's value rests on elemental Zr, and a hybrid is poorly suited to a metal with partly filled d bands.", "r²SCAN+rVV10": -2.25, "HSE06": -2.37, "rev-vdW-DF2": -1.76}, {"member": "Sb2Se3 (Pnma)", "note": "HSE06's value rests on elemental Zr, and a hybrid is poorly suited to a metal with partly filled d bands.", "r²SCAN+rVV10": -3.1, "HSE06": -3.18, "rev-vdW-DF2": -2.67}, {"member": "Sb2S3 (Pnma)", "note": "HSE06's value rests on elemental Zr, and a hybrid is poorly suited to a metal with partly filled d bands.", "r²SCAN+rVV10": -3.82, "HSE06": -3.91, "rev-vdW-DF2": -3.36}], "agreement": {"margin": 0.1, "all methods": {"on_each_member's_sign": {"agree": 4, "disagree": 0}, "on_each_pair's_order": {"agree": 5, "disagree": 0, "too_close_to_tell": 1}}, "HSE06 against r²SCAN+rVV10": {"on_each_member's_sign": {"agree": 4, "disagree": 0}, "on_each_pair's_order": {"agree": 5, "disagree": 0, "too_close_to_tell": 1}, "mean_difference": -0.1, "mean_absolute_difference_as_percent_of_the_mean_size": 3.5, "mean_absolute_difference_in_changes_between_members_as_percent_of_their_mean_size": 2.5}, "rev-vdW-DF2 against r²SCAN+rVV10": {"on_each_member's_sign": {"agree": 4, "disagree": 0}, "on_each_pair's_order": {"agree": 5, "disagree": 0, "too_close_to_tell": 1}, "mean_difference": 0.463, "mean_absolute_difference_as_percent_of_the_mean_size": 16.2, "mean_absolute_difference_in_changes_between_members_as_percent_of_their_mean_size": 3.4}}}]}